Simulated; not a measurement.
{"formula": "Sc4Fe3Al16", "space_group": "P4/mmm", "property": "relaxed structure and formation energy", "method": {"name": "r²SCAN", "program": "dft", "known_error": "On magnetic metals in our tests, it missed measured formation enthalpies by 0.08 eV per atom and volumes by 2% on average. Its competing phases and elements may have used any of our builds. Put on one zero, their energies agreed within 0.13 meV per atom in nine of ten, but about one magnetic run in fifty ended in another state."}, "notes": ["A learned potential took the relaxation's first steps, and DFT finished it. No distortion of lower symmetry was looked for, except any that an order of spins or orbitals brings, so the crystal may be unstable against one.", "The hull is built from a list of measured and predicted phases of these elements, in the same method. Most of those were relaxed by a learned potential and then loosely by DFT, which in a few left the potential's cell as it was.", "In our tests the cohesive energies of 22 transition metals missed by 0.4 eV per atom on average, and a compound carries its elements' errors in proportion.", "The states at the Fermi level are averaged over about 0.1 eV.", "A label such as Fe1 counts that element's sites, in the structure's order.", "The formation energy is relative to hcp Sc (ferromagnetic in r²SCAN, unlike the real metal; the moments lower that metal by about 40 meV per Sc atom), ferromagnetic bcc Fe and fcc Al.", "Our list of phases has no other structure of this formula, so none was compared.", "r²SCAN puts the magnetic metals Cr, Fe and Co too low in energy beside many of their compounds, so one that has been made can seem unstable, most of all where that element is among its competing phases. In our tests, the formation energies of CoSb, Co₂P, Zr₂Co, HfCo₂, FeGe, FeSi and Cr₃Si lay about 0.1 to 0.2 eV per atom above measured ones, but those of Pt's alloys with Cr or Fe (CrPt₃, FePt, FePt₃ and Fe₃Pt) lay about as far below.", "r²SCAN can give a metal moments that are too large, or that the real one lacks, and can choose the wrong order."], "values": {"formation_energy_eV_per_atom": -0.365, "energy_above_hull_meV_per_atom": 64, "cohesive_energy_eV_per_atom": 4.17, "band_gap_eV": 0.0, "states_at_fermi_level_per_eV_per_atom": 0.36, "unenhanced_sommerfeld_coefficient_mJ_per_K2_per_mol_of_atoms": 0.84, "density_g_per_cm3": 3.41, "volume_Å3_per_atom": 16.5, "magnetic_order": "antiferromagnetic", "kind_of_order_is_decided_in_this_method": true, "net_moment_μB_per_formula_unit": 0.0, "dimensions_of_bonding": 3, "is_polar": false, "nearest_neighbours_Å": {"Fe–Al": 2.31, "Al–Al": 2.63, "Sc–Al": 2.93}, "neighbours": {"Sc": "12 Al (4 at 2.93, 6 at 2.95 and 2 at 2.96 Å)", "Fe1": "6 Al at 2.31 Å [octahedron]", "Fe2": "8 Al at 2.47 Å [cube]", "Al1 and Al3": "1 Fe at 2.31 Å, 4 Al at 2.63 to 2.81 Å and 4 Sc at 2.93 to 2.96 Å", "Al2": "8 Al (4 at 2.81 and 4 at 2.90 Å) and 4 Sc at 2.95 Å [cuboctahedron]", "Al4": "2 Fe at 2.47 Å, 7 Al at 2.63 to 2.96 Å and 2 Sc at 2.95 Å"}, "shortest_distances_of_other_pairs_Å": {"Sc–Fe": 3.4}, "lowest_mixture_of_other_formulas": [{"formula": "ScAl3", "space_group": "Pm-3m", "share_of_atoms": 0.571, "formation_energy_eV_per_atom": -0.481, "structure_is_from": "the Materials Project"}, {"formula": "ScFe4Al8", "space_group": "I4/mmm", "share_of_atoms": 0.406, "formation_energy_eV_per_atom": -0.369, "structure_is_from": "the Materials Project"}, {"formula": "Fe4Al13", "space_group": "C2/m", "share_of_atoms": 0.023, "formation_energy_eV_per_atom": -0.221, "structure_is_from": "the Materials Project"}], "energy_above_that_mixture_meV_per_atom": 64}, "structure": {"cell": {"a": 5.902, "c": 10.892}, "sites": [["Sc", "4i", 0, 0.5, 0.188], ["Fe", "1a", 0, 0, 0], ["Fe", "2e", 0, 0.5, 0.5], ["Al", "2g", 0, 0, 0.2125], ["Al", "2h", 0.5, 0.5, 0.1935], ["Al", "4j", 0.2768, 0.2768, 0], ["Al", "8r", 0.2508, 0.2508, 0.3794]], "relaxed_in": "r²SCAN", "before_relaxation": {"source": "a calculated one from the Alexandria database", "space_group": "P4/mmm", "cell": {"a": 5.901, "c": 10.928}, "sites": [["Sc", "4i", 0, 0.5, 0.1909], ["Fe", "1a", 0, 0, 0], ["Fe", "2e", 0, 0.5, 0.5], ["Al", "2g", 0, 0, 0.2103], ["Al", "2h", 0.5, 0.5, 0.194], ["Al", "4j", 0.2742, 0.2742, 0], ["Al", "8r", 0.2497, 0.2497, 0.3816]]}}, "run_times": {"relaxation_and_ground_state": ["The learned potential PET-OMat, first guess at the structure, which DFT may not use (23 atoms): 13 s on 4 vCPUs (AMD EPYC).", "r²SCAN single point, 2 runs (23 atoms): 12 s (100 k-points, light settings) and 23 s (36 k-points, spin-polarised) on 4 vCPUs (AMD EPYC).", "r²SCAN single point, 15 runs (spin-polarised): from 8 s (23 atoms, 72 k-points, light settings) to 46 s (46 atoms, 144 k-points) on 16 vCPUs (AMD EPYC), summing to 5.4 min.", "r²SCAN relaxation, 2 runs (23 atoms, 100 k-points, spin-polarised): 27 s (4 steps) and 30 s (7 steps) on 16 vCPUs (AMD EPYC).", "r²SCAN single point with band energies (46 atoms, 144 k-points, bands at 40 k-points, spin-polarised): 97 s on 16 vCPUs (AMD EPYC).", "Together these used 2.2 vCPU-hours."]}}